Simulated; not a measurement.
{"formula": "Pd5Ag2Au2", "space_group": "P-1", "property": "electric field gradients and quadrupole couplings", "method": {"name": "r²SCAN", "program": "our DFT code", "known_error": "These runs use's own PAW data, which differ from the ground state's."}, "notes": ["The gradients are for atoms at rest. Vzz is the tensor's principal value of largest size. A coupling is the size of eQVzz/h, for the isotope's tabulated quadrupole moment Q (Stone, IAEA, INDC(NDS)-0833, 2021). A site's number counts its element's sites in the structure's order.", "Spin–orbit coupling is left out, which can move the gradients at and beside Au. In our tests it moved some heavy elements' by next to nothing, and Bi's in Bi₂Se₃ by over half."], "caution": "Some of these results are doubtful; see the notes after them.", "values": {"sites": {"Pd1": {"Vzz_1e21_V_per_m2": -1.7, "asymmetry": 0.39, "isotope": "105Pd", "quadrupole_coupling_size_MHz": 27.1, "highest_NQR_line_MHz": 7.91}, "Pd2": {"Vzz_1e21_V_per_m2": -1.51, "asymmetry": 0.21, "isotope": "105Pd", "quadrupole_coupling_size_MHz": 24.2, "highest_NQR_line_MHz": 7.19}, "Pd3": {"Vzz_1e21_V_per_m2": -0.99, "asymmetry": 0.31, "isotope": "105Pd", "quadrupole_coupling_size_MHz": 15.8, "highest_NQR_line_MHz": 4.65}, "Ag": {"Vzz_1e21_V_per_m2": 0.71, "asymmetry": 0.17}, "Au": {"Vzz_1e21_V_per_m2": -1.92, "asymmetry": 0.67, "Vzz_axis": "at 24° to its shortest bond (to Pd)", "isotope": "197Au", "quadrupole_coupling_size_MHz": 25.5, "highest_NQR_line_MHz": 13.6}}}, "structure": {"cell": {"a": 4.892, "b": 4.898, "c": 6.322, "alpha": 82.95, "beta": 75.01, "gamma": 80.06}, "sites": [["Pd", "1a", 0, 0, 0], ["Pd", "2i", 0.1085, 0.2244, 0.557], ["Pd", "2i", 0.2189, 0.4465, 0.1119], ["Ag", "2i", 0.331, 0.668, 0.6683], ["Au", "2i", 0.4409, 0.889, 0.2217]], "relaxed_in": "r²SCAN", "starting_structure": "a calculated one from the Alexandria database"}, "ground_state": {"method": "r²SCAN", "program": "our DFT code", "energy_above_hull_meV_per_atom": 9, "magnetic_order": "none"}, "notes_on_the_results": {"notes": ["By Löwdin's projections in our DFT code, Au's d orbitals hold 9.75 electrons, and dxy + dx²−y² − (dxz + dyz)/2 − dz² is +0.01, with z along the axis of Vzz. These counts move charge from anions to cations, so they compare only between sites with like neighbours, and to about 0.03 electron. A positive imbalance makes Vzz more positive, but uneven p orbitals, which aren't counted, often outweigh it.", "The gradient at Pd1, Pd2 and Pd3 is what is left of large parts that cancel. In our repeats of gradients over 0.3 × 10²¹ V/m² that passed our other checks, our DFT code's and VASP's sizes differed by over a quarter at 3 of 36 sites of Pd.", "The gradient at Au is less sure than the known error says. Those of linear gold(I) were 11 to 38% too small, and those of square-planar gold(III) up to 1.9 mm/s off, most of all where the measured one is near zero.", "At Pd1, Pd2, Pd3 and Ag, a coarser mesh of k-points may change the gradient by up to a quarter, or by 0.04 × 10²¹ V/m² where it is small."]}, "run_times": {"this_property": ["Our DFT code, r²SCAN single point with electric field gradients (9 atoms, 3,060 k-points): 3.4 min on 16 vCPUs (Intel Xeon).", "Our DFT code, r²SCAN single point with electric field gradients on a coarser k-mesh as a check (9 atoms, 1,430 k-points): 82 s on 16 vCPUs (Intel Xeon).", "Our DFT code, r²SCAN single point (9 atoms, 600 k-points): 30 s on 16 vCPUs (AMD EPYC).", "Together these used 84 vCPU-minutes."]}}